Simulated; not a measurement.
{"formula": "PbTiO3", "space_group": "P4mm", "property": "a dopant's or impurity's charge states, levels and formation energy", "of": {"defect": "Ni on Pb's site"}, "series": ["Guests on Pb's site in PbTiO3 (P4mm)", "Ni on Pb's site in different crystals"], "results": {"r²SCAN": {"method": {"name": "r²SCAN supercell at one k-point, searched from several starting structures in PBEsol, corrected for its size, and set against HSE06's band edges, with the energies of the states that are stable or nearly so from a larger supercell of 115 atoms", "program": "VASP 6.6.1 for the supercells and the alignment of the band edges, and our DFT code for the host's permittivities, gap in HSE06 and competing phases, with our own scripts for the search, the relaxations and the size correction", "known_error": "As it's run here, against 45 measured levels of 3d metals on a site (19 in Si or Ge), this method was 0.21 eV off on average, or 17% of the gap (101% at worst), and mostly too high, where guessing mid-gap is 24% off. Any that it didn't find in the gap (8) count as at its edge. That missed our pass mark, since it often mistook the change from one guest to another. As it's run here, 30 levels of 3d metals were 0.19 eV from measured ones on average, or 22% of their mean depth, and mostly too high. Any that it didn't find in the gap (1) count as at its edge. The tests of the method as it's run here weren't blind: the calculation, and our rules for which values count, were refined after results on those cases had been seen, though nothing was fitted to them. With earlier builds and no larger supercell, a blind test passed our mark on 28 levels of Ti to Cu, nearly all in tetrahedral semiconductors, whose depths were 0.18 eV from measured ones on average (21% of the mean depth), though both in gaps of over 3.5 eV were 0.8 eV too high. Localised holes have come out as much as 0.8 eV too deep, which for Zn in Ga₂O₃ was 108% of the measured depth. Formation energies were checked only for 8 interstitial 3d metals in Si, and were 0.43 eV (16%) from measured ones on average, and mostly too low.", "formation_energies": "They are VASP's, all lowered by 0.10 eV, which is our DFT code's difference from it on single points at a charge of 0, each with its own elements. That is because VASP's PAW files here are lighter."}, "values": {"host_band_gap_in_HSE06_eV": 3.06, "stable_charges": [1, 0, -1], "further_charges_may_be_stable": true, "transition_levels": [{"charges": "+1/0", "rests_on": "the carrier's orbital in the distorted cell without it, which avoids self-interaction", "above_valence_band_eV": 0.99, "below_conduction_band_eV": 2.06, "kind": "hole localised at the defect"}, {"charges": "0/-1", "above_valence_band_eV": 2.18, "below_conduction_band_eV": 0.88}], "formation_energy_with_fermi_level_at_valence_band_top_eV": {"+1": -0.08, "0": 0.92, "-1": 3.09}, "formation_energy_with_fermi_level_in_mid_gap_eV": 0.92, "growth_for_these_energies": {"favours_the_defect": "most", "chemical_potentials_from_elements_at_0_K_eV": {"Ni": 0.0, "Pb": -0.26}, "in_equilibrium_with": ["solid NiTiO₃ from the Materials Project"]}, "unpaired_electrons": {"+1": 1, "0": 0, "-1": 1}, "capture_of_a_carrier": {"charge_before": 1, "captures": "electron", "zero_phonon_line_eV": 2.06, "relaxation_energy_eV": 0.7, "mean_phonon_energy_meV": 64, "huang_rhys_factor": 11.0, "classical_barrier_to_nonradiative_capture_eV": 0.66, "emission_peak_if_radiative_eV": 1.36, "emission_width_at_300_K_eV": 0.54}}, "bader_charges": {"method": "Bader's partition of r²SCAN's density in our DFT code, on VASP's structures and spins, in units of e. They are usually much smaller than formal charges.", "by_the_cell's_charge": {"0": {"guest": 1.02, "atom_that_it_replaces": 1.43, "nearest_neighbours": [{"element": "O", "count": 4, "mean_charge": -1.22, "in_the_perfect_crystal": -1.27}]}, "−1": {"guest": 0.78, "atom_that_it_replaces": 1.43, "nearest_neighbours": [{"element": "O", "count": 4, "mean_charge": -1.27, "in_the_perfect_crystal": -1.27}]}}}, "second_code": {"method": "Our DFT code repeated the stable states in r²SCAN as single points on VASP's structures and spins, with its own PAW files and its own energies of the elements. It then searched each for a lower electronic state, with the spin free and the atoms held. The structures, the band edges, any change in a larger supercell and any hydrogen-like estimate are taken from the first calculation, so those aren't checked. For a localised carrier only the closed shell at its structure was repeated, since its energy is taken from that.", "levels_above_valence_band": {"(+1/0)": {"VASP_eV": 0.99, "dft_eV": 1.01, "difference_as_percent_of_the_gap": 0.5}, "(0/−1)": {"VASP_eV": 2.18, "dft_eV": 2.21, "difference_as_percent_of_the_gap": 1.2}}, "formation_energy_from_the_elements_in_mid_gap": {"VASP_eV": 1.28, "dft_eV": 1.18, "difference_as_percent": -8.0}, "search_by_charge": {"0": "It found no state more than 0.05 eV lower.", "−1": "It found no state more than 0.05 eV lower."}}}, "HSE06": {"method": {"name": "HSE06 supercell at one k-point, with the atoms relaxed from where r²SCAN left them after a search in PBEsol, and also from where the other hybrid did, and corrected for its size, with r²SCAN's changes of energy in a larger supercell of 115 atoms", "program": "Our DFT code, after the semilocal runs in VASP 6.6.1, with our own scripts for the search, the relaxations and the size correction", "known_error": "As it's run here, against 45 measured levels of 3d metals on a site (19 in Si or Ge), this method was 0.18 eV off on average, or 16% of the gap (101% at worst), where guessing mid-gap is 24% off. Any that it didn't find in the gap (7) count as at its edge. That missed our pass mark, since it often mistook the change from one guest to another. As it's run here, 30 levels of 3d metals were 0.18 eV from measured ones on average, or 21% of their mean depth. Any that it didn't find in the gap (5) count as at its edge. The tests of the method as it's run here weren't blind: the calculation, and our rules for which values count, were refined after results on those cases had been seen, though nothing was fitted to them. It usually binds a localised hole less deeply than the study in r²SCAN does."}, "values": {"host_band_gap_eV": 3.12, "stable_charges": [1, 0, -1, -2], "transition_levels": [{"charges": "+1/0", "above_valence_band_eV": 0.44, "below_conduction_band_eV": 2.68}, {"charges": "0/-1", "above_valence_band_eV": 2.33, "below_conduction_band_eV": 0.79}, {"charges": "-1/-2", "above_valence_band_eV": 3.04, "below_conduction_band_eV": 0.07}], "capture_of_a_carrier": {"charge_before": -1, "captures": "hole", "zero_phonon_line_eV": 2.33, "relaxation_energy_eV": 1.3, "mean_phonon_energy_meV": 64, "huang_rhys_factor": 20.2, "classical_barrier_to_nonradiative_capture_eV": 0.2, "emission_peak_if_radiative_eV": 1.03, "emission_width_at_300_K_eV": 0.74}}}, "DD-RSH-CAM": {"method": {"name": "DD-RSH-CAM supercell at one k-point, with the atoms relaxed from where r²SCAN left them after a search in PBEsol, and also from where the other hybrid did, and corrected for its size, with r²SCAN's changes of energy in a larger supercell of 115 atoms", "program": "Our DFT code, after the semilocal runs in VASP 6.6.1, with our own scripts for the search, the relaxations and the size correction", "known_error": "As it's run here, against 42 measured levels of 3d metals on a site (19 in Si or Ge), this method was 0.23 eV off on average, or 19% of the gap (89% at worst), where guessing mid-gap is 24% off. Any that it didn't find in the gap (7) count as at its edge. That missed our pass mark, since it often mistook the change from one guest to another. It gave no value for 3 more. As it's run here, 27 levels of 3d metals were 0.44 eV from measured ones on average, or 51% of their mean depth. We count that as a miss. Any that it didn't find in the gap (7) count as at its edge. It gave no value for 3 more, which may be the harder ones. The tests of the method as it's run here weren't blind: the calculation, and our rules for which values count, were refined after results on those cases had been seen, though nothing was fitted to them. Localised holes have come out over 1 eV too deep, which for Li in MgO is over 150% of the measured depth."}, "values": {"stable_charges": null, "transition_levels": null}}}, "agreement": "The functionals r²SCAN and HSE06 agree that this defect can turn positive (a donor level) or negative (an acceptor level), but not on its charges: in r²SCAN it is stable at a charge of +1, 0 and −1; in HSE06 at +1, 0, −1 and −2. A level counts here however deep it is, and needn't dope the crystal. Further charges may be stable in r²SCAN. The defect has no settled list of charges in DD-RSH-CAM. Of the levels that can be compared, (+1/0) differs most: r²SCAN and HSE06 put it 32% and 14% of the way up their gaps, and differ by 18% of the gap. Levels that aren't settled in DD-RSH-CAM are left out of this comparison, and may differ more. These results aren't independent: the hybrids start from r²SCAN's structures and spins, or from each other's, and try no other charge, and r²SCAN takes HSE06's band edges. At a charge of 0 their spins differ, with a net moment of 0 μB in r²SCAN, 0 μB in HSE06 and 2 μB in DD-RSH-CAM. At a charge of −2 their spins differ, with a net moment of 0 μB in r²SCAN, 0 μB in HSE06 and 2 μB in DD-RSH-CAM.", "formation_energy_from_the_elements_in_mid_gap": {"about": "The guest comes from its element at 0 K, and any atom that it replaces returns to its own, so no compound limits their chemical potentials. The Fermi level is in the middle of HSE06's gap, and each method has its own lowest charge there. The elements have r²SCAN's structures and magnetic orders in each method, but for weak moments and moves worth under 0.05 eV, and any change that r²SCAN found in a larger supercell is added in each. Unless it's noted otherwise, the r²SCAN and rev-vdW-DF2 values are VASP's, shifted by our DFT code's difference from it on single points in r²SCAN. The HSE06 value comes from the same code and supercells as its levels, with no dispersion forces. The rev-vdW-DF2 value comes from single points in VASP on r²SCAN's structures and spins, at each charge within 0.5 eV of the lowest in r²SCAN. HSE06's and rev-vdW-DF2's formation energies haven't been checked against measurements. HSE06's value rests on elemental Ni, and a hybrid is poorly suited to a magnetic metal.", "r²SCAN": {"program": "VASP, shifted towards our DFT code", "charge": 0, "energy_eV": 1.18}, "HSE06": {"program": "our DFT code", "charge": 0, "energy_eV": 0.2, "by_charge_with_fermi_level_at_valence_band_top_eV": {"+1": -0.25, "0": 0.2, "−1": 2.52, "−2": 5.56}}, "rev-vdW-DF2": {"program": "VASP, shifted towards our DFT code", "charge": 0, "energy_eV": 1.4}, "agreement": {"on_the_sign": "they agree", "spread_eV": 1.2, "spread_as_percent_of_the_mean_size": 129}}, "explaining_quantities": {"about": "These are for the first supercell, and the charges that came out stable, except those whose energy is only an estimate. Each functional relaxes from the last one's structure, and stops once it's predicted to gain under 8 meV more (16 in r²SCAN, after its first step), so distances may be a few hundredths of an Å off its own minimum, or still the last one's. One k-point can split bonds that should be equal, by as much as 6% for a soft centre in a narrow gap, and so a splitting of that size doesn't show a real distortion. A guest's move off its site may be false too. Orbitals are Kohn–Sham ones at the supercell's one k-point, which misses the band edges, and count from that functional's own valence-band top with no correction for the cell's charge, so they aren't transition levels. The nearest atoms needn't all be bonded.", "host_band_edges_on_r²SCAN's_structure_with_the_mean_potentials_aligned": {"r²SCAN": {"valence_band_top_eV": 0.0, "conduction_band_bottom_eV": 2.14}, "HSE06": {"valence_band_top_eV": -0.37, "conduction_band_bottom_eV": 2.69}}, "host_static_permittivity_in_r²SCAN_principal_values": [16.8, 52.2, 52.2], "r²SCAN": {"moments_and_shares": "within VASP's atomic spheres", "nearest_atoms_of_the_replaced_atom_Å": {"O": [2.49, 2.48, 2.49, 2.49, 2.8, 2.8, 2.81, 2.81]}, "by_charge": {"+1": {"nearest_atoms_Å": {"O": [1.79, 1.79, 1.84, 1.85], "Ti": [2.89, 2.89, 2.89, 2.9]}, "guest_off_its_site_Å": 1.34, "largest_move_of_a_host_atom_Å": 0.15, "percent_of_the_trapped_carrier_on_the_guest": 82}, "0": {"nearest_atoms_Å": {"O": [1.86, 1.86, 1.86, 1.86], "Ti": [2.82, 2.82, 2.83, 2.83]}, "guest_off_its_site_Å": 1.51, "largest_move_of_a_host_atom_Å": 0.11, "the_cell's_moment_μB": 0, "highest_filled_orbital": {"eV": 0.29, "percent_on_the_guest": 81}, "lowest_empty_orbital": {"eV": 2.14, "percent_on_the_guest": 1}}, "-1": {"nearest_atoms_Å": {"O": [1.97, 1.98, 1.98, 1.98], "Ti": [2.76, 2.77, 2.77, 2.78]}, "guest_off_its_site_Å": 1.62, "largest_move_of_a_host_atom_Å": 0.1, "the_cell's_moment_μB": 1, "moment_on_the_guest_μB": 0.89, "highest_filled_orbital": {"eV": 1.18, "percent_on_the_guest": 85}, "lowest_empty_orbital": {"eV": 2.2, "percent_on_the_guest": 4}}}}, "HSE06": {"moments_and_shares": "Hirshfeld's and Voronoi's, in our DFT code", "nearest_atoms_of_the_replaced_atom_Å": {"O": [2.46, 2.46, 2.46, 2.46, 2.82, 2.82, 2.82, 2.82]}, "by_charge": {"+1": {"nearest_atoms_Å": {"O": [1.78, 1.78, 1.84, 1.84], "Ti": [2.89, 2.89, 2.89, 2.9]}, "guest_off_its_site_Å": 1.33, "largest_move_of_a_host_atom_Å": 0.16, "the_cell's_moment_μB": 1, "moment_on_the_guest_μB": 0.89, "highest_filled_orbital": {"eV": -0.59, "percent_on_the_guest": 0}, "lowest_empty_orbital": {"eV": 1.75, "percent_on_the_guest": 76}}, "0": {"nearest_atoms_Å": {"O": [1.86, 1.86, 1.86, 1.86], "Ti": [2.83, 2.83, 2.83, 2.83]}, "guest_off_its_site_Å": 1.42, "largest_move_of_a_host_atom_Å": 0.1, "the_cell's_moment_μB": 0, "highest_filled_orbital": {"eV": -0.44, "percent_on_the_guest": 40}, "lowest_empty_orbital": {"eV": 3.16, "percent_on_the_guest": 0}}, "-1": {"nearest_atoms_Å": {"O": [2.0, 2.0, 2.0, 2.0], "Ti": [2.77, 2.78, 2.78, 2.78]}, "guest_off_its_site_Å": 1.51, "largest_move_of_a_host_atom_Å": 0.11, "the_cell's_moment_μB": 1, "moment_on_the_guest_μB": 0.92, "highest_filled_orbital": {"eV": 0.9, "percent_on_the_guest": 82}, "lowest_empty_orbital": {"eV": 3.2, "percent_on_the_guest": 2}}, "-2": {"nearest_atoms_Å": {"O": [1.99, 2.01, 2.01, 2.02], "Ti": [2.73, 2.76, 2.78, 2.87]}, "guest_off_its_site_Å": 1.5, "largest_move_of_a_host_atom_Å": 0.18, "the_cell's_moment_μB": 0, "moment_on_the_guest_μB": -0.89, "highest_filled_orbital": {"eV": 2.09, "percent_on_the_guest": 5}, "lowest_empty_orbital": {"eV": 3.31, "percent_on_the_guest": 2}}}}, "DD-RSH-CAM": {"moments_and_shares": "Hirshfeld's and Voronoi's, in our DFT code", "nearest_atoms_of_the_replaced_atom_Å": {"O": [2.45, 2.45, 2.45, 2.45, 2.83, 2.83, 2.83, 2.83]}, "by_charge": {"0": {"is_settled": false, "nearest_atoms_Å": {"O": [1.95, 1.95, 1.99, 1.99], "Ti": [2.94, 2.94, 2.94, 2.94]}, "guest_off_its_site_Å": 1.02, "largest_move_of_a_host_atom_Å": 0.07, "the_cell's_moment_μB": 2, "moment_on_the_guest_μB": 1.82, "highest_filled_orbital": {"eV": -0.57, "percent_on_the_guest": 0}, "lowest_empty_orbital": {"eV": 3.88, "percent_on_the_guest": 0}}, "-2": {"is_settled": false, "nearest_atoms_Å": {"O": [1.94, 1.94, 1.98, 1.99], "Ti": [2.92, 2.93, 2.93, 2.94]}, "guest_off_its_site_Å": 1.07, "largest_move_of_a_host_atom_Å": 0.19, "the_cell's_moment_μB": 2, "moment_on_the_guest_μB": 1.8, "highest_filled_orbital": {"eV": 1.06, "percent_on_the_guest": 0}, "lowest_empty_orbital": {"eV": 3.96, "percent_on_the_guest": 0}}}}}, "structure": {"host": {"relaxed_in": "r²SCAN", "relaxed_by": "our DFT code", "cell": {"a": 3.842, "c": 4.483}, "sites": [["Pb", "1a", 0, 0, 0], ["Ti", "1b", 0.5, 0.5, 0.4515], ["O", "1b", 0.5, 0.5, 0.8398], ["O", "2c", 0.5, 0, 0.3487]], "starting_structure": "a measured one from the Crystallography Open Database"}, "defect_in_r²SCAN": {"supercell_vectors_Å": [[7.685, -3.842, 4.483], [3.842, 7.685, -4.483], [-3.842, 7.685, 4.483]], "the_16_nearest_atoms_from_the_guest_by_charge_Å": {"+1": [["O", -1.77, 0.0, 0.25], ["O", 1.78, 0.0, 0.25], ["O", 0.0, 1.83, 0.2], ["O", 0.01, -1.84, 0.21], ["Ti", 1.98, 2.0, 0.67], ["Ti", -1.97, -2.0, 0.69], ["Ti", -1.97, 2.0, 0.69], ["Ti", 1.99, -1.99, 0.67], ["Pb", 0.02, 0.02, 3.24], ["O", -1.97, -1.99, -1.99], ["O", 2.01, -1.97, -1.98], ["O", -1.98, 2.01, -2.0], ["O", 2.0, 1.99, -1.99], ["O", 1.95, 1.95, 2.43], ["O", -1.93, 1.96, 2.44], ["O", -1.94, -1.96, 2.44]], "0": [["O", -1.86, 0.01, 0.09], ["O", 0.0, 1.86, 0.09], ["O", 0.0, -1.86, 0.1], ["O", 1.86, 0.0, 0.09], ["Ti", -1.96, -1.96, 0.53], ["Ti", 1.97, -1.95, 0.53], ["Ti", 1.97, 1.96, 0.51], ["Ti", -1.96, 1.97, 0.54], ["Pb", 0.01, 0.02, 3.03], ["O", -1.97, -1.98, -2.18], ["O", 2.01, -1.98, -2.17], ["O", 2.0, 1.99, -2.18], ["O", -1.97, 2.01, -2.19], ["O", 1.96, 1.95, 2.27], ["O", -1.95, -1.95, 2.28], ["O", 1.97, -1.94, 2.29]], "-1": [["O", 0.01, -1.97, 0.02], ["O", 0.0, 1.98, 0.01], ["O", -1.98, 0.0, 0.02], ["O", 1.98, 0.01, 0.0], ["Ti", -1.93, -1.93, 0.41], ["Ti", 1.94, -1.93, 0.41], ["Ti", -1.93, 1.94, 0.42], ["Ti", 1.94, 1.94, 0.4], ["Pb", 0.02, 0.02, 2.9], ["O", -1.94, -1.94, 2.17], ["O", -1.94, 1.95, 2.18], ["O", 1.97, -1.92, 2.17], ["O", 1.96, 1.96, 2.16], ["O", -1.97, -1.98, -2.27], ["O", -1.98, 1.99, -2.28], ["O", 2.0, -1.97, -2.28]]}}}, "notes": {"on all the methods": ["Charges from +2 to −2 were calculated, in a supercell of 60 atoms whose images lie 9.7 Å apart. There, at one mean-value k-point, away from Γ, VASP relaxed 79 defect structures with PBEsol, and then, with r²SCAN, the best at each charge that the defect held. A relaxation stops, often at its first step in the second functional, once it is predicted to gain under 4 meV more in the first or 8 meV in the second (16 after its first step), and that gain is counted. One that runs out of steps may have up to 50 meV left. The size correction (after Kumagai and Oba) uses a static permittivity of 17 to 52 by axis. Of the structures in PBEsol, 48 began from random distortions, at charges of +1, 0, −1 and −2. Where PBEsol left other forms near the best there, the lowest few were relaxed in r²SCAN too. Last, six in PBEsol began from the best structure of a nearby charge. That stage found no clearly lower state that is counted.", "An electron that might trap itself beside it wasn't sought.", "Every value leaves out spin–orbit coupling, which in r²SCAN narrows the host's gap by 0.02 eV (1%).", "The host was relaxed with its symmetry kept. On a coarser k-mesh that both codes took, VASP's gap with the supercell's PAW files differs from our DFT code's in HSE06 by −0.065 eV (−2.1%), and in DD-RSH-CAM by −0.062 eV (−1.7%). The conduction-band bottom is set by our DFT code's gap, so depths below it from VASP's cells would change by as much against VASP's own.", "DD-RSH-CAM's share of exact exchange comes from the electronic permittivity in r²SCAN, and wasn't made self-consistent. Fitted to the screening in the random-phase approximation on r²SCAN's bands, its inverse range is 1.40 Å⁻¹.", "The search can still miss a lower structure. In 91 settled defects of a random sample, twelve further random starting structures at each charge that they held lowered the least energy at some Fermi level by over 0.1 eV in 11, in r²SCAN's first supercell. The median of those falls was 0.4 eV (17% of the gap), and the largest 1.9 eV. Counting unstable charges too, 27 of 424 states fell by over 0.1 eV. This record's values include no such further random structures.", "To scale any error here, 0.1 eV is 3.3% of this crystal's gap in HSE06. The tests and other runs of ours that the methods' notes cite mostly used earlier builds of the programs."], "on r²SCAN": ["At a charge of +2, HSE06's search found another spin lower, by up to 1.53 eV. That may not have been run or counted in r²SCAN, so its energy there may be too high, and a level wrong or missing.", "Aligned by the mean electrostatic potential, HSE06's valence-band top lies 0.37 eV below r²SCAN's, and its conduction-band bottom 0.55 eV above r²SCAN's, whose gap is 2.14 eV with the supercell's settings. Unless it is said below, a deep level stays put while those edges move, so its depth changes by that edge's shift.", "With r²SCAN, VASP also relaxed the states that are stable or nearly so in a larger supercell, of 115 atoms whose images lie 12.2 Å apart, and corrected them likewise. That changed their energies by −0.02 eV at +1 with the hole trapped, −0.04 eV at 0 and −0.01 eV at −1. The results include those changes, while the structures and the relaxation that follows a capture are the first cell's. Any other charge takes the change of the nearest one that was repeated without a trapped carrier. Counting from the valence-band top, the first cell alone gave (+1/0) at 1.01 eV; (0/−1) at 2.15 eV.", "At the level (+1/0) the hole is localised on a single Ni (one with 4 O neighbours). Its energy is taken from the orbital that it empties, in the distorted cell with that orbital filled, since r²SCAN would spread it out, and moves with the valence-band top from r²SCAN to HSE06.", "At a charge of 0, it has 4 O at 1.86 Å, where Pb had 8 O at 2.48 to 2.81 Å (of which 4 O are now 3.56 Å away), and lies 1.5 Å off the site. At a charge of −1, with one unpaired electron and 76% of the atoms' spin on one Ni, it has 4 O at 1.98 Å, where Pb had 8 O at 2.48 to 2.81 Å (of which 4 O are now 3.60 to 3.63 Å away), and lies 1.6 Å off the site. At a charge of +1 the defect has the localised hole. 82% of its orbital is on one Ni, with 13% in all on two O nearby. The Ni's 4 bonds to O, of 1.86 Å, shorten by between 0.01 and 0.07 Å.", "At a charge of −2 it or the atoms near it can rearrange, but the best such structure that was found isn't stable: it has 4 O at 1.90 to 2.62 Å, where Pb had 8 O at 2.48 to 2.81 Å (of which 4 O are now 3.55 to 3.78 Å away), and lies 1.7 Å off the site.", "At a charge of +1 the defect can capture an electron from the conduction-band bottom, which frees 2.06 eV. The atoms then move, by 2.4 amu^½ Å in mass-weighted distance, and give 0.70 eV to phonons, so the emission peaks at 1.36 eV. Of that relaxation, 0.28 eV is the correction for the cell's size, mostly for the ions' polarisation beyond it. The motion and its forces are only those within the cell. By the forces that set off that motion, the phonons' mean energy is 64 meV, and so the Huang–Rhys factor is 11. That makes the band 0.50 eV wide at half its height in the cold, and 0.54 eV at 300 K. The two states' parabolas cross 0.66 eV up, which is the classical barrier to capture without light. Any error in HSE06's gap passes into these energies. Stiff modes rule the phonons' mean energy, so the Huang–Rhys factor is a lower bound. This isn't the light of a transition within Ni's own d or f shells, which wasn't calculated. In our tests of an earlier version of this method in GaN, emission peaks were 0.15 to 0.9 eV too low, or 4 to 26% of its gap.", "Where Ni has a partly filled d or f shell, its levels are less sure, since r²SCAN misplaces such a shell. At a charge of −2 a state with two unpaired electrons lay lowest in PBEsol, but had some of its charge in a band. So the one that was kept, with no unpaired electrons, may be an excited state, and that charge more stable than it seems.", "No formation energy is given at a charge of +2 or −2, where the spin that lay lowest in PBEsol had some of its charge in a band, so that the one that was kept may be an excited state.", "O₂ is taken as no richer than at 1000 K and 1 bar, and all else is at 0 K. With the Fermi level less than 0.08 eV above the valence-band top its energy is below zero, so it would form until it had pushed the Fermi level back.", "In such a compound of Pb and Ti, HSE06's gap may be too wide as well as too narrow, and the levels' depths err with it. The edges' error also passes into the formation energies of charged states, and of those with a shallow or localised carrier.", "The chemical potentials rest on energies at 0 K in r²SCAN, by our DFT code, of the elements, the host and any competing phases, each relaxed within its symmetry and searched for lower magnetic states in small cells. Those phases were picked from lists of known and predicted crystals by earlier calculations and learned potentials' estimates, so one may have been missed. Unmeasured cells that seem to be only the host with a little of the guest weren't counted.", "The formation energy depends only on the difference between the two chemical potentials, and other pairs may give the same.", "Only the nearest neighbours are listed, so longer bonds may be left out."], "on HSE06": ["Our DFT code then relaxed the perfect cell and ten of the defect's structures in HSE06, on the same lattice. The perfect cell's atoms moved by up to 0.04 Å, which gained 0.22 eV, and the defect's structures were given the same moves beforehand. The valence-band top and the gap of 3.12 eV are HSE06's by our DFT code for the crystal's own cell, whose atoms were relaxed likewise, but on a k-mesh and with its symmetry kept. That widened the gap by 0.06 eV.", "At each structure's end our DFT code searched for a lower electronic state, with the net spin free. The atoms were held in that search, so it can miss a state that is lower only once they have moved. At a charge of +2 the state that counts is that search's, with two unpaired electrons, and lies 1.53 eV below the state with no net spin from which the search began, which is part of its gain on relaxing. At a charge of −2 the state that counts is that search's, with opposed moments and no net spin, and lies 1.09 eV below the state with no net spin from which the search began, which is part of its gain on relaxing.", "At a charge of 0 the defect was also relaxed from the structure and spin that it has in DD-RSH-CAM, which gave no clearly lower state that it holds tightly. At a charge of −2 the defect was also relaxed from the structure and spin that it has in DD-RSH-CAM, which gave no clearly lower state that it holds tightly.", "With r²SCAN, VASP also relaxed the states that are stable or nearly so in a larger supercell, of 115 atoms whose images lie 12.2 Å apart, and corrected them likewise. That changed their energies by −0.02 eV at +1, −0.04 eV at 0 and −0.01 eV at −1. HSE06 wasn't run in that cell, and its energies at those charges are given the same changes. Any other charge takes the change of the nearest one that was repeated without a trapped carrier. Where its own hole is spread and not trapped, that state takes the change of the one without it.", "As the Fermi level rises through the gap, the defect's charge goes from +1 to 0, then −1, then −2. (+1/0) lies 0.44 eV above the valence-band top and 2.68 eV below the conduction-band bottom. (0/−1) lies 2.33 eV above the valence-band top and 0.79 eV below the conduction-band bottom. (−1/−2) lies 3.04 eV above the valence-band top and 0.07 eV below the conduction-band bottom.", "Counting from the valence-band top, the study from r²SCAN's energies, in HSE06's gap of 3.06 eV on r²SCAN's structure, has (+1/0) at 0.99 eV; (0/−1) at 2.18 eV. That study's energy at a charge of +1 isn't plain r²SCAN's, whose self-interaction tends to spread a carrier. The trapped hole's energy is taken from its orbital, as calculated in the same structure without that carrier.", "At a charge of 0, it has 4 O at 1.86 Å, where Pb had 8 O at 2.45 to 2.83 Å (of which 4 O are now 3.54 Å away), and lies 1.4 Å off the site. At a charge of +1, with one unpaired electron and 79% of the atoms' spin on one Ni, it has 4 O at 1.78 to 1.84 Å, where Pb had 8 O at 2.45 to 2.83 Å (of which 4 O are now 3.47 Å away), and lies 1.3 Å off the site. At a charge of −1, with one unpaired electron and 81% of the atoms' spin on one Ni, it has 4 O at 2.00 Å, where Pb had 8 O at 2.45 to 2.83 Å (of which 4 O are now 3.56 to 3.59 Å away), and lies 1.5 Å off the site. At a charge of −2, it has 4 O at 1.99 to 2.02 Å, where Pb had 8 O at 2.45 to 2.83 Å (of which 4 O are now 3.53 to 3.63 Å away), and lies 1.5 Å off the site.", "The defect's own relaxation in HSE06 gained 1.67 eV at +2, 0.03 eV at +1, 0.03 eV at 0, 0.04 eV at −1 and 1.13 eV at −2. With self-interaction taken out, the study in r²SCAN traps a hole 0.99 eV from the valence-band top, at a charge of +1. Methods can differ by half an eV or more on such a carrier, even on one structure.", "At a charge of −1 the defect can capture a hole from the valence-band top, which frees 2.33 eV. The atoms then move, by 1.9 amu^½ Å in mass-weighted distance, and give 1.30 eV to phonons, so the emission peaks at 1.03 eV. Of that relaxation, 0.29 eV is the correction for the cell's size, mostly for the ions' polarisation beyond it. The motion and its forces are only those within the cell. By the forces that set off that motion, the phonons' mean energy is 64 meV, and so the Huang–Rhys factor is 20. That makes the band 0.68 eV wide at half its height in the cold, and 0.74 eV at 300 K. The two states' parabolas cross 0.20 eV up, which is the classical barrier to capture without light. Any error in HSE06's gap passes into these energies. Stiff modes rule the phonons' mean energy, so the Huang–Rhys factor is a lower bound. This isn't the light of a transition within Ni's own d or f shells, which wasn't calculated. This hybrid's light, as it's calculated here, wasn't checked against measurement.", "Where Ni has a partly filled d or f shell, its levels are less sure, since its starting structures and spins come from semilocal functionals, and a hybrid too can misplace such a shell. That near the conduction-band bottom, and at so high a charge, (−1/−2) may not lie in the gap at all, given the error of the correction for the cell's size.", "These further numbers aren't settled. Another state at a charge of −2 isn't counted, since some of the charge is in a band. If it is counted, then by HSE06's own states, at +2, +1, 0, −1 and −2, (−1/−2) lies 0.12 eV below the conduction-band bottom. The energy of so spread an electron depends on the cell. At its one k-point, the perfect crystal's lowest empty level lies 0.01 eV above the conduction-band bottom, and the electron gains up to 0.16 eV by exchange with itself.", "In such a compound of Pb and Ti, HSE06's gap may be too wide as well as too narrow, and the levels' depths err with it.", "Only the nearest neighbours are listed, so longer bonds may be left out."], "on DD-RSH-CAM": ["Our DFT code then relaxed the perfect cell and ten of the defect's structures in DD-RSH-CAM, on the same lattice. The perfect cell's atoms moved by up to 0.05 Å, which gained 0.43 eV, and the defect's structures were given the same moves beforehand. The valence-band top and the gap of 3.86 eV are DD-RSH-CAM's by our DFT code for the crystal's own cell, whose atoms were relaxed likewise, but on a k-mesh and with its symmetry kept. That widened the gap by 0.10 eV. DD-RSH-CAM's share of exact exchange falls from 100% at short range to 17% at long range, which is the inverse of the crystal's electronic permittivity, and is half way between at 0.3 Å. Where a band edge is made of d levels whose shell isn't full, DD-RSH-CAM's gap can be far too wide: by 1 to 3 eV in the monoxides from MnO to NiO (Liu et al., 2020, J. Phys.: Condens. Matter 32, 015502). In our tests it is 0.7 eV too wide in TiO₂, whose shell is empty, and in LiCoO₂, whose cobalt has no moment, it is 6.5 eV where HSE06 gives 4.2.", "At each structure's end our DFT code searched for a lower electronic state, with the net spin free. The atoms were held in that search, so it can miss a state that is lower only once they have moved. At a charge of +2 the state that counts is that search's, with two unpaired electrons, and lies 2.28 eV below the state with no net spin from which the search began, which is part of its gain on relaxing. At a charge of 0 the state that counts is that search's, with two unpaired electrons, and lies 0.89 eV below the state with no net spin from which the search began, which is part of its gain on relaxing. At a charge of −2 the state that counts is that search's, with two unpaired electrons, and lies 2.11 eV below the state with no net spin from which the search began, which is part of its gain on relaxing.", "At a charge of 0 the defect was also relaxed from the structure and spin that it has in HSE06, which gave no clearly lower state that it holds tightly. At a charge of −2 the defect was also relaxed from the structure and spin that it has in HSE06, which gave no clearly lower state that it holds tightly.", "With r²SCAN, VASP also relaxed the states that are stable or nearly so in a larger supercell, of 115 atoms whose images lie 12.2 Å apart, and corrected them likewise. That changed their energies by −0.02 eV at +1, −0.04 eV at 0 and −0.01 eV at −1. DD-RSH-CAM wasn't run in that cell, and its energies at those charges are given the same changes. Any other charge takes the change of the nearest one that was repeated without a trapped carrier. Where its own hole is spread and not trapped, that state takes the change of the one without it.", "Its levels in DD-RSH-CAM aren't settled, since the study in r²SCAN, with self-interaction taken out, traps a hole on it, and the hybrid binds it less than that study does, and by under 0.6 eV if at all, starting from a structure from that study.", "Counting from the valence-band top, the study from r²SCAN's energies, in HSE06's gap of 3.1 eV, has (+1/0) at 0.99 eV; (0/−1) at 2.18 eV. That puts (+1/0) 2.06 eV and (0/−1) 0.88 eV below HSE06's conduction-band bottom. That study's energy at a charge of +1 isn't plain r²SCAN's, whose self-interaction tends to spread a carrier. The trapped hole's energy is taken from its orbital, as calculated in the same structure without that carrier.", "These further numbers aren't settled. By DD-RSH-CAM's own states, at +2, +1, 0, −1 and −2, (+1/0) lies 0.05 eV inside the valence band, and (0/−2) lies 1.01 eV below the conduction-band bottom."]}, "run_times": ["HSE06 single point, with a search for lower states, in our DFT code, 2 runs (60 atoms): 223 to 646 s each on 8 vCPUs (AMD EPYC, Intel Xeon).", "HSE06 relaxation, with a search for lower states, in our DFT code, 12 runs (60 atoms): 222 to 3,327 s each on 8 vCPUs (AMD EPYC, Intel Xeon).", "HSE06 band edges of the host in our DFT code (5 atoms): 8 s on 16 vCPUs (AMD EPYC).", "HSE06 relaxation of the host's own cell in our DFT code (5 atoms): 46 s on 8 vCPUs (Intel Xeon).", "HSE06 band edges of the host in our DFT code (5 atoms): 23 s on 8 vCPUs (Intel Xeon).", "DD-RSH-CAM single point, with a search for lower states, in our DFT code (60 atoms): 418 s on 8 vCPUs (AMD EPYC).", "DD-RSH-CAM relaxation, with a search for lower states, in our DFT code, 12 runs (60 atoms): 459 to 21,249 s each on 8 vCPUs (AMD EPYC, Intel Xeon).", "DD-RSH-CAM band edges of the host in our DFT code (5 atoms): 13 s on 16 vCPUs (AMD EPYC).", "DD-RSH-CAM relaxation of the host's own cell in our DFT code (5 atoms): 74 s on 8 vCPUs (Intel Xeon).", "DD-RSH-CAM band edges of the host in our DFT code (5 atoms): 29 s on 8 vCPUs (AMD EPYC).", "HSE06 single point of a reference in our DFT code, 2 runs (1 atoms): 18 to 104 s each on 8 vCPUs (AMD EPYC).", "r²SCAN single point, with a search for lower states, in our DFT code, 4 runs (60 atoms): 53 to 198 s each on 8 vCPUs (Intel Xeon).", "r²SCAN single point of a reference in our DFT code, 2 runs (1 atoms): 4 to 5 s each on 8 vCPUs (AMD EPYC)."]}